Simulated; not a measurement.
{"title": "On LaF₃(0001), AlH(CH₃)₂ hands one H to one La atom, and leaves with one of the surface's halogen atoms", "sort": "barrier of a ligand exchange", "process": "A model of a step in thermal atomic layer etching. Materials and reagents are varied systematically, so this pair needn't be a known or workable etch.", "equation": "F* + AlH(CH₃)₂ → H* + AlF(CH₃)₂", "notation": "A star marks what is bound to the surface. Each gas is the one written molecule, though some would condense or form dimers, as those of Al and Ga do strongly.", "surface": "LaF₃(0001). The reacting atom is one of the top La atoms, chosen for its low coordination. It starts with 9 F as neighbours, of which no F is terminal. Only paths that hand the ligand to that atom were searched.", "series": [{"series": "On fluorides and fluorinated surfaces, AlH(CH₃)₂ hands one H to a metal atom, and leaves with one of the surface's halogen atoms", "what_changes": "the surface", "here": "LaF₃(0001)"}, {"series": "On LaF₃(0001), a reagent hands one H to one La atom, and leaves with one of the surface's halogen atoms", "what_changes": "the reagent", "here": "AlH(CH₃)₂"}, {"series": "On LaF₃(0001), Al(CH₃)₂L hands one L to one La atom, and leaves with one of the surface's halogen atoms", "what_changes": "the ligand L", "here": "H"}], "method": {"slab": "The slab was cut from the crystal, at r²SCAN+rVV10's lattice, as a stoichiometric and nonpolar one whose ending the learned potential PET-MAD chose. Both its sides were relaxed in r²SCAN+rVV10 before its lowest atoms were held. For this record DFT relaxed all but the 24 held atoms of the slab's 108 (La₂₇F₈₁), in a periodic cell of 12.39 by 12.39 Å at 60° (1.33 nm²) that is 27.5 Å high.", "dft": "Plane-wave PAW DFT, with a cutoff of 570 eV (around which the plane waves fade out), the Γ point alone, Gaussian smearing of 0.02 eV and a dipole correction. Each gas is one molecule in a box, at the same cutoff. Structures were converged on r²SCAN+rVV10's own forces, to 0.03 eV/Å unless a doubt says otherwise, by our optimiser, in which a learned potential only chooses the next point. Each energy is then a single point with a search for lower electronic states, magnetic ones included. The values in HSE06-D3(BJ), rev-vdW-DF2, RPBE and ωB97M-V are such single points on r²SCAN+rVV10's structures, and not those methods' own minima or saddles. RPBE has no dispersion term, so can put a state that dispersion binds, as it does a large adsorbed molecule, far too high.", "search": "Paths were searched with the potential PET-MAD (PET-MAD-S 1.6, learned from r²SCAN without spin), with D3(BJ) added. From 16 choices of reacting atoms it relaxed 270 poses with the bonds half made, tried to climb from 53 of them to saddles, and drove the bonds from 20 other starts, and found 30 paths, repeats included. The choices were of these sorts: Al goes to a bridging F of the same La atom; Al goes to a bridging F that isn't bonded to that La atom. 5 of the lowest paths were then tried in the DFT run that gave the path that was first chosen. Those counts are of one of this case's two tries. Each saddle has a negative curvature in DFT, and was followed down on both sides. A lower path, or another reaction altogether, may exist. Any barrier between the gas and the path's start wasn't searched for in DFT. Where a path's products lie above its saddle, it was ranked mostly by their energy in the potential. The potential also searched for deeper bound states, from about 30 starts in which the ligand had already passed. In r²SCAN+rVV10, none had a rise to the products over 0.1 eV above the path's largest.", "zero_point_terms": "They are harmonic, from the vibrations of 13 atoms at and around the reacting bonds, with all the others held.", "warnings": "The optimiser's points go through the program's interface for dynamics, which can warn of a trajectory's energy whenever the search jumps to an unrelated structure. A real change of electronic state at a given structure shows against its single point, and is then listed as a doubt."}, "known_errors": ["This sort missed our check against the temperatures at which chlorosilanes begin to exchange Cl for F on fluoride powders, which tests only an order. Over 14 cases, the path's highest point over the free reagent in r²SCAN+rVV10 put 16 of 22 like pairs (73%) in the measured order, where the mark was 75% and chance gives 50%. No other reagent or sort of surface was tested. Si(CH₃)₄, which doesn't react, lay above SiCl₄ on 5 of the 5 fluorides that have both values, where the mark was 5 of 6. No single step's measured barrier was found.", "A search with twice the effort and another seed led DFT to a highest saddle or a product over 0.1 eV lower in 8 of 28 repeated cases (by up to 1.19 eV), and to another sort of outcome in 3. On bare oxides alone, it found a lower one in 4 of 7. A finer k-mesh changed 14 cases' energies by 0.003 eV on average (0.4% of their mean size), and by at most 0.01.", "Molecules and crystals passed our check of the changes between like cases, against measured or tabulated enthalpies, which include the vibrations that these energies lack. r²SCAN+rVV10's mean errors, with their shares of the enthalpies' mean size, were 0.17 eV (5%) for 19 sublimations of halides, 0.10 eV (9%) for 13 gaseous dimers and adducts, 0.31 eV (33%) for 9 gas reactions that each exchange two to four F for Cl (half of it from InF₃ alone) and 0.33 eV (35%) for 4 reactions that form gaseous acetylacetonates. In the first two groups its values mostly lie above the enthalpies. On r²SCAN+rVV10's structures the four shares were 4, 8, 50 and 52% in HSE06-D3(BJ); 11, 10, 39 and 46% in rev-vdW-DF2; 43, 42, 41 and 53% in RPBE; 4, 5, 35 and 24% in ωB97M-V.", "Energies are electronic ones, extrapolated to no smearing, with no zero-point, thermal or entropy terms and no spin–orbit coupling. They hold for this slab and coverage, and the slab's size wasn't varied for this case."], "reacting_bonds": {"site_and_mechanism": "Al goes to a bridging F of the same La atom", "bonds_to_form": ["H110–La27", "Al109–F99"], "bonds_to_break": ["Al109–H110"], "bonds_free_to_break_or_stay": ["F99–La14", "F99–La27"]}, "outcome": "One saddle was found on the path. The step's largest rise is from the adsorbed complex to the products apart. ", "values": [{"quantity": "barrier", "definition": "The energy of the saddle less that of the adsorbed complex. The path itself starts 0.19 eV above the latter, and no barrier between those two was calculated.", "eV": {"r²SCAN+rVV10": 0.8, "HSE06-D3(BJ)": 0.76, "rev-vdW-DF2": 0.75, "RPBE": 0.68, "ωB97M-V": 0.8}, "agreement": "The slab's 4 methods with dispersion span 0.05 eV, or 6% of r²SCAN+rVV10's value.", "zero_point_term_to_add_eV": {"r²SCAN+rVV10": 0.01}}, {"quantity": "saddle's energy from the gas", "definition": "The energy of the saddle less that of the reactants apart. It's negative where the saddle lies below the gas's level.", "eV": {"r²SCAN+rVV10": -1.01, "HSE06-D3(BJ)": -1.1, "rev-vdW-DF2": -0.78, "RPBE": -0.05, "ωB97M-V": -0.97}, "agreement": "The slab's 4 methods with dispersion agree on the sign, and span 0.32 eV, or 32% of r²SCAN+rVV10's value. RPBE, without dispersion, has the same sign as r²SCAN+rVV10.", "zero_point_term_to_add_eV": {"r²SCAN+rVV10": 0.09}}, {"quantity": "reverse barrier", "definition": "The energy of the saddle less that of the path's end.", "eV": {"r²SCAN+rVV10": 0.21, "HSE06-D3(BJ)": 0.19, "rev-vdW-DF2": 0.19, "RPBE": 0.26, "ωB97M-V": 0.28}, "agreement": "The slab's 4 methods with dispersion span 0.09 eV, or 43% of r²SCAN+rVV10's value.", "zero_point_term_to_add_eV": {"r²SCAN+rVV10": 0.04}}, {"quantity": "largest rise", "definition": "Each method's own largest rise from one state to a later one, between the reactants and the products, among the states that it calculated. In r²SCAN+rVV10 it's from the adsorbed complex to the products apart.", "eV": {"r²SCAN+rVV10": 2.32, "HSE06-D3(BJ)": 2.32, "rev-vdW-DF2": 2.02, "RPBE": 1.14, "ωB97M-V": 2.28}, "agreement": "The slab's 4 methods with dispersion span 0.30 eV, or 13% of r²SCAN+rVV10's value.", "zero_point_term_to_add_eV": {"r²SCAN+rVV10": -0.07}}, {"quantity": "adsorption energy", "definition": "The energy of the adsorbed complex less that of the reactants apart. It's negative where the gas binds. That state is a chemically bound adduct, with Al109–F97 formed. Only places near the reacting sites were searched.", "eV": {"r²SCAN+rVV10": -1.81, "HSE06-D3(BJ)": -1.87, "rev-vdW-DF2": -1.53, "RPBE": -0.73, "ωB97M-V": -1.77}, "agreement": "The slab's 4 methods with dispersion agree on the sign, and span 0.34 eV, or 19% of r²SCAN+rVV10's value. RPBE, without dispersion, has the same sign as r²SCAN+rVV10.", "zero_point_term_to_add_eV": {"r²SCAN+rVV10": 0.07}}, {"quantity": "reaction energy", "definition": "The energy of the products apart less that of the reactants apart. It's negative where the step releases energy. The surface after was relaxed from this path's end, and may not be in its lowest form.", "eV": {"r²SCAN+rVV10": 0.51, "HSE06-D3(BJ)": 0.45, "rev-vdW-DF2": 0.49, "RPBE": 0.42, "ωB97M-V": 0.51}, "agreement": "The slab's 4 methods with dispersion agree on the sign, and span 0.06 eV, or 12% of r²SCAN+rVV10's value. RPBE, without dispersion, has the same sign as r²SCAN+rVV10.", "zero_point_term_to_add_eV": {"r²SCAN+rVV10": 0.01}}, {"quantity": "reaction energy before anything leaves", "definition": "The energy of the path's end less that of the reactants apart.", "eV": {"r²SCAN+rVV10": -1.23, "HSE06-D3(BJ)": -1.29, "rev-vdW-DF2": -0.97, "RPBE": -0.31, "ωB97M-V": -1.25}, "agreement": "The slab's 4 methods with dispersion agree on the sign, and span 0.32 eV, or 26% of r²SCAN+rVV10's value. RPBE, without dispersion, has the same sign as r²SCAN+rVV10.", "zero_point_term_to_add_eV": {"r²SCAN+rVV10": 0.05}}, {"quantity": "desorption energy of what leaves", "definition": "The energy of the products apart less that of the path's end. It includes the surface's relaxation afterwards, and no barrier to it was searched for.", "eV": {"r²SCAN+rVV10": 1.74, "HSE06-D3(BJ)": 1.75, "rev-vdW-DF2": 1.47, "RPBE": 0.72, "ωB97M-V": 1.76}, "agreement": "The slab's 4 methods with dispersion agree on the sign, and span 0.29 eV, or 17% of r²SCAN+rVV10's value. RPBE, without dispersion, has the same sign as r²SCAN+rVV10.", "zero_point_term_to_add_eV": {"r²SCAN+rVV10": -0.04}}, {"quantity": "reaction energy once the surface has settled", "definition": "The same equation's energy, with the surface after in the lowest form that a separate search found for the ligand on that atom. It was relaxed by DFT, at a cutoff of 570 eV throughout, and no path to it was calculated. This record's doubts don't cover that form. In that form, 1 H lies under the surface, and no way there was calculated. So that state's energy isn't that of binding on top.", "eV": {"r²SCAN+rVV10": 0.35, "rev-vdW-DF2": 0.27, "RPBE": 0.03, "HSE06-D3(BJ)": 0.23, "ωB97M-V": 0.39}, "agreement": "The slab's 4 methods with dispersion agree on the sign, and span 0.16 eV, or 46% of r²SCAN+rVV10's value."}], "rate_constants": {"about": "log₁₀ of rates in s⁻¹ over one saddle at one site, by harmonic transition-state theory. Each takes its method's energies, and r²SCAN+rVV10's quantum vibrations of the atoms that the zero-point terms cover, with those under 50 cm⁻¹ raised to that. The spread is that of the methods with dispersion. It isn't the whole error, since tunnelling, other paths, anharmonic motion and the other atoms' entropy are left out. None is given where a barrier is too low for the theory, or from a molecule that the method binds by under 3kT. They haven't been checked against measurements, and aren't rates of growth or etching.", "tables": [{"of": "From the adsorbed complex over the saddle. The molecule can desorb instead, so this doesn't rank gases by how readily they react. The products lie above this saddle, so the whole step can be far slower.", "rates": [{"celsius": 150, "log10_per_second": {"r²SCAN+rVV10": 2.4, "HSE06-D3(BJ)": 2.8, "rev-vdW-DF2": 3.0, "RPBE": 3.8, "ωB97M-V": 2.4}, "spread_in_decades": 0.6}, {"celsius": 250, "log10_per_second": {"r²SCAN+rVV10": 4.3, "HSE06-D3(BJ)": 4.6, "rev-vdW-DF2": 4.7, "RPBE": 5.4, "ωB97M-V": 4.2}, "spread_in_decades": 0.5}, {"celsius": 350, "log10_per_second": {"r²SCAN+rVV10": 5.5, "HSE06-D3(BJ)": 5.8, "rev-vdW-DF2": 5.9, "RPBE": 6.5, "ωB97M-V": 5.5}, "spread_in_decades": 0.4}]}, {"of": "Backwards from the path's end over the saddle. The molecule can desorb instead, so this doesn't rank gases by how readily they react.", "rates": [{"celsius": 150, "log10_per_second": {"r²SCAN+rVV10": 8.9, "HSE06-D3(BJ)": 9.1, "rev-vdW-DF2": 9.2, "RPBE": 8.4, "ωB97M-V": 8.1}, "spread_in_decades": 1.1}, {"celsius": 250, "log10_per_second": {"r²SCAN+rVV10": 9.4, "HSE06-D3(BJ)": 9.7, "rev-vdW-DF2": 9.7, "RPBE": 9.0, "ωB97M-V": 8.8}, "spread_in_decades": 0.9}, {"celsius": 350, "log10_per_second": {"r²SCAN+rVV10": 9.8, "HSE06-D3(BJ)": 10.0, "rev-vdW-DF2": 10.0, "RPBE": 9.5, "ωB97M-V": 9.3}, "spread_in_decades": 0.7}]}]}, "notes": ["The potential also found a route to the products apart with no saddle, whose top it puts at +0.1 eV, so the gas may be able to leave without crossing this one."], "states": {"about": "All of these are r²SCAN+rVV10's, unless a key names another method. An atom's number is its place in the cell, and a bonded neighbour is any atom within about 1.3 times the sum of the covalent radii, which at a saddle can be a mere contact. Energies count from the surface before the step, with any arriving gas far away. An imaginary wavenumber is from DFT's curvature along a direction that the optimiser's model gave, so its size is a lower limit. A slab's gap and edges are those of the whole thin slab at its k-points, surface states and underside included, so they aren't the material's own. Where a molecule has no bound empty level, its LUMO is a state of its box. The dipole is the whole cell's, and is positive where its positive end is on top.", "in_order": [{"state": "the surface before the step", "is": "a minimum", "lengths_Å": {"F99–La14": 2.37, "F99–La27": 2.43}, "bonded_neighbours_Å": {"La14": "9 F at 2.37 to 2.97", "La27": "9 F at 2.37 to 2.97", "F99": "La14 2.37, La27 2.43"}, "bader_charges_e": {"La14": 2.39, "La27": 2.39, "F99": -0.79}, "gap_eV": {"r²SCAN+rVV10": 6.93, "HSE06-D3(BJ)": 9.03}, "band_edges_from_the_vacuum_eV": {"r²SCAN+rVV10": {"highest_filled": -8.97, "lowest_empty": -2.04}, "HSE06-D3(BJ)": {"highest_filled": -10.03, "lowest_empty": -1.0}}, "dipole_e_Å": 0.01}, {"state": "the arriving gas", "is": "a molecule of AlC₂H₇", "lengths_Å": {"Al109–H110": 1.59}, "bonded_neighbours_Å": {"Al109": "H110 1.59, C115 1.95, C111 1.95", "H110": "Al109 1.59"}, "bader_charges_e": {"Al109": 2.32, "H110": -0.77}, "homo_lumo_gap_eV": {"r²SCAN+rVV10": 5.52, "HSE06-D3(BJ)": 6.16}}, {"state": "the adsorbed complex", "is": "a minimum off the path, the lowest that was found with the gas whole, which may lie at another site", "energy_eV": -1.81, "lengths_Å": {"Al109–H110": 1.64, "Al109–F97": 1.82, "H110–La27": 2.46}, "bonded_neighbours_Å": {"La27": "9 F at 2.40 to 3.05, H110 2.46", "F97": "Al109 1.82, La5 2.51, La22 2.54", "Al109": "H110 1.64, F97 1.82, C111 1.95, C115 1.97", "H110": "Al109 1.64, La27 2.46"}, "bader_charges_e": {"La27": 2.36, "F97": -0.88, "Al109": 2.41, "H110": -0.76, "sum over the atoms from the gas": 0.1}, "gap_eV": {"r²SCAN+rVV10": 4.28, "HSE06-D3(BJ)": 6.04}, "dipole_e_Å": -0.18, "other_bonds_since_the_reactants": "F97–Al109 formed"}, {"state": "the path's start", "is": "a minimum", "energy_eV": -1.62, "lengths_Å": {"H110–La27": 2.41, "Al109–F99": 3.89, "Al109–H110": 1.7, "F99–La14": 2.41, "F99–La27": 2.39}, "other_bonds_since_the_reactants": "La7–H110 and F98–Al109 formed, and La27–F98 parted"}, {"state": "the saddle", "is": "a saddle", "energy_eV": -1.01, "lengths_Å": {"H110–La27": 2.25, "Al109–F99": 2.23, "Al109–H110": 1.79, "F99–La14": 2.46, "F99–La27": 2.46}, "angles_deg": {"Al109–H110–La27": 117, "F99–La27–H110": 61, "H110–Al109–F99": 72, "La14–F99–Al109": 117, "La27–F99–Al109": 95}, "imaginary_wavenumber_per_cm": 91, "bonded_neighbours_Å": {"La14": "9 F at 2.39 to 2.81", "La27": "H110 2.25, 8 F at 2.36 to 2.76", "F99": "Al109 2.23, La27 2.46, La14 2.46", "Al109": "H110 1.79, F98 1.80, F99 2.23, C115 1.96, C111 1.98", "H110": "Al109 1.79, La27 2.25, La7 2.38"}, "bader_charges_e": {"La14": 2.4, "La27": 2.33, "F99": -0.84, "Al109": 2.45, "H110": -0.7}, "gap_eV": {"r²SCAN+rVV10": 3.78, "HSE06-D3(BJ)": 5.48}, "dipole_e_Å": -0.31, "other_bonds_since_the_reactants": "La7–F91, La7–H110, La16–F92 and F98–Al109 formed, and La27–F98 parted"}, {"state": "the path's end", "is": "a minimum", "energy_eV": -1.23, "lengths_Å": {"H110–La27": 2.34, "Al109–F99": 1.82, "Al109–H110": 3.28, "F99–La14": 2.55, "F99–La27": 2.75}, "bonded_neighbours_Å": {"La14": "9 F at 2.37 to 2.66", "La27": "H110 2.34, 8 F at 2.40 to 2.75", "F99": "Al109 1.82, La14 2.55, La27 2.75", "Al109": "F98 1.75, F99 1.82, C115 1.95, C111 1.96", "H110": "La27 2.34, La19 2.42"}, "bader_charges_e": {"La14": 2.4, "La27": 2.32, "F99": -0.89, "Al109": 2.48, "H110": -0.63}, "gap_eV": {"r²SCAN+rVV10": 3.96, "HSE06-D3(BJ)": 5.72}, "dipole_e_Å": -0.13, "other_bonds_since_the_reactants": "La16–F92, La19–H110, La22–F95, La27–F97 and F98–Al109 formed, and La27–F98 parted"}, {"state": "the surface after the step", "is": "a minimum", "lengths_Å": {"H110–La27": 2.4}, "bonded_neighbours_Å": {"La14": "9 F at 2.37 to 2.94", "La27": "8 F at 2.40 to 2.99, H110 2.40", "H110": "La27 2.40, La7 2.44"}, "bader_charges_e": {"La14": 2.4, "La27": 2.33, "H110": -0.65}, "gap_eV": {"r²SCAN+rVV10": 4.31, "HSE06-D3(BJ)": 5.83}, "band_edges_from_the_vacuum_eV": {"r²SCAN+rVV10": {"highest_filled": -6.39, "lowest_empty": -2.08}, "HSE06-D3(BJ)": {"highest_filled": -6.91, "lowest_empty": -1.07}}, "dipole_e_Å": -0.02, "other_bonds_since_the_reactants": "La7–H110 and La14–F98 formed, and La7–F98 parted"}, {"state": "the leaving gas", "is": "a molecule of AlC₂H₆F", "lengths_Å": {"Al109–F99": 1.66}, "bonded_neighbours_Å": {"F99": "Al109 1.66", "Al109": "F99 1.66, C115 1.94, C111 1.94"}, "bader_charges_e": {"F99": -0.89, "Al109": 2.41}, "homo_lumo_gap_eV": {"r²SCAN+rVV10": 6.15, "HSE06-D3(BJ)": 6.7}}]}, "structures": {"about": "Positions in Å of the reacting groups and the atoms that hold them, with the vacuum along +z. The minima and saddles are r²SCAN+rVV10's. The slab is periodic in its plane, so two bonded atoms may be printed a cell apart.", "the path's start": "La7 6.13 -1.24 14.52; La14 2.19 -1.14 14.48; La19 8.34 2.44 14.52; La27 4.05 2.31 14.41; F98 6.55 -0.90 16.90; F99 2.59 0.90 15.68; Al109 6.10 0.73 17.34; H110 5.59 1.04 15.75; C111 7.69 1.86 17.62; H112 8.64 1.49 17.20; H113 7.57 2.91 17.32; H114 7.88 1.91 18.70; C115 4.58 0.84 18.55; H116 4.85 0.58 19.57; H117 4.15 1.84 18.58; H118 3.78 0.16 18.24", "the saddle": "La7 6.29 -1.17 14.57; La14 2.19 -1.21 14.44; La19 8.45 2.50 14.48; La27 4.13 2.24 14.41; F98 6.09 -0.81 17.00; F99 2.93 0.66 15.87; Al109 4.68 0.28 17.21; H110 5.32 0.74 15.61; C111 5.01 2.12 17.85; H112 6.08 2.38 17.78; H113 4.48 2.93 17.32; H114 4.72 2.25 18.89; C115 3.44 -0.85 18.23; H116 3.91 -1.19 19.16; H117 2.53 -0.31 18.51; H118 3.14 -1.76 17.71", "the path's end": "La7 6.32 -1.22 14.57; La14 2.22 -1.15 14.43; La19 8.27 2.38 14.52; La27 4.19 2.47 14.49; F98 5.53 -0.39 16.74; F99 3.05 0.58 16.12; Al109 4.11 0.24 17.55; H110 6.16 1.92 15.62; C111 4.46 2.03 18.28; H112 5.45 2.09 18.74; H113 4.43 2.85 17.55; H114 3.73 2.28 19.05; C115 3.20 -1.19 18.52; H116 3.81 -1.58 19.34; H117 2.26 -0.86 18.96; H118 2.98 -2.04 17.87"}, "doubts": ["Some of these results are doubtful; see the notes after them."], "notes_on_the_results": {"doubts": ["At the path's start the Al has already drawn F98 2.4 Å from its site on the reacting atom, and the H has taken that site. That move's saddle wasn't sought. At the given saddle the Al takes a second F, after which it lets go of the H."]}, "run_times": ["search for a molecule's low forms with the learned potential OrbMol-v2, 2 runs (10 atoms): 14 to 18 s each on 8 vCPUs (AMD EPYC, Intel Xeon).", "search for the step's paths with the learned potential PET-MAD and D3(BJ), 2 runs (118 atoms): 5,193 to 7,708 s each on 16 vCPUs (AMD EPYC, Intel Xeon).", "r²SCAN+rVV10 relaxation, with the learned potential PET-MAD choosing the steps, 19 runs (108 to 118 atoms): 36 to 517 s each on 16 vCPUs (AMD EPYC, AMD EPYC 9755, Intel Xeon).", "r²SCAN+rVV10 single point, with a search for lower electronic states, 32 runs (108 to 118 atoms): 60 to 325 s each on 16 vCPUs (AMD EPYC, AMD EPYC 9755, Intel Xeon, Intel Xeon 6975P-C).", "r²SCAN+rVV10 relaxation of a molecule in the DFT code, with the learned potential PET-MAD choosing the steps, 4 runs (10 atoms): 21 to 38 s each on 8 vCPUs (AMD EPYC).", "r²SCAN+rVV10 single point of a molecule in the DFT code, with a search for lower electronic states, 6 runs (10 atoms): 26 to 62 s each on 8 vCPUs (AMD EPYC, AMD EPYC 9755).", "r²SCAN+rVV10 search for saddles and their ends in the DFT code, with the learned potential PET-MAD choosing the steps, 3 runs (118 atoms): 1,016 to 2,612 s each on 16 vCPUs (AMD EPYC, AMD EPYC 9755, Intel Xeon).", "rev-vdW-DF2 single point of a molecule in the DFT code, with a search for lower electronic states, 5 runs (10 atoms): 22 to 82 s each on 8 vCPUs (AMD EPYC, Intel Xeon).", "RPBE single point of a molecule in the DFT code, with a search for lower electronic states, 5 runs (10 atoms): 12 to 46 s each on 8 vCPUs (AMD EPYC, Intel Xeon).", "HSE06-D3(BJ) single point of a molecule in the DFT code, with a search for lower electronic states, 5 runs (10 atoms): 26 to 145 s each on 8 vCPUs (AMD EPYC, Intel Xeon).", "ωB97M-V single point of a molecule in the DFT code, with a search for lower electronic states, 4 runs (10 atoms): 65 to 337 s each on 8 vCPUs (AMD EPYC, Intel Xeon).", "rev-vdW-DF2 single point, with a search for lower electronic states, 3 runs (108 atoms): 46 to 260 s each on 16 vCPUs (AMD EPYC, Intel Xeon).", "RPBE single point, with a search for lower electronic states, 3 runs (108 atoms): 44 to 56 s each on 16 vCPUs (AMD EPYC).", "HSE06-D3(BJ) single point, with a search for lower electronic states (108 atoms): 15 s on one H200.", "ωB97M-V single point, with a search for lower electronic states, 2 runs (108 atoms): 28 to 36 s each on one H200.", "rev-vdW-DF2 single points on 5 structures in the DFT code, with a search for lower electronic states, 2 runs (118 atoms): 380 to 771 s each on 16 vCPUs (Intel Xeon).", "RPBE single points on 5 structures in the DFT code, with a search for lower electronic states, 2 runs (118 atoms): 269 to 380 s each on 16 vCPUs (AMD EPYC).", "HSE06-D3(BJ) single points on 5 structures in the DFT code, with a search for lower electronic states, 2 runs (118 atoms): 80 to 96 s each on one H100.", "ωB97M-V single points on 5 structures in the DFT code, with a search for lower electronic states, 2 runs (118 atoms): 175 to 178 s each on one H100.", "r²SCAN+rVV10 force constants by finite differences in the DFT code, 13 runs (108 to 118 atoms): 263 to 2,297 s each on 16 vCPUs (AMD EPYC, AMD EPYC 9755, Intel Xeon, Intel Xeon 6975P-C).", "r²SCAN+rVV10 force constants by finite differences in the DFT code, 3 runs (10 atoms): 249 to 974 s each on 8 vCPUs (AMD EPYC, Intel Xeon).", "search for bound states with the learned potential PET-MAD and D3(BJ) (118 atoms): 385 s on 16 vCPUs (AMD EPYC).", "rev-vdW-DF2 single points on 2 structures in the DFT code, with a search for lower electronic states (118 atoms): 334 s on 16 vCPUs (AMD EPYC 9755).", "RPBE single points on 2 structures in the DFT code, with a search for lower electronic states (118 atoms): 205 s on 16 vCPUs (AMD EPYC 9755).", "HSE06-D3(BJ) single points on 2 structures in the DFT code, with a search for lower electronic states (118 atoms): 38 s on one H100.", "ωB97M-V single points on 2 structures in the DFT code, with a search for lower electronic states (118 atoms): 71 s on one H100.", "HSE06-D3(BJ) single point, with a search for lower electronic states (108 atoms): 15 s on one H100.", "search for low forms with the learned potential PET-MAD and D3(BJ) (108 atoms): 1,409 s on 16 vCPUs (AMD EPYC).", "HSE06-D3(BJ) single point, with a search for lower electronic states (108 atoms): 775 s on 16 vCPUs (Intel Xeon).", "ωB97M-V single point, with a search for lower electronic states (108 atoms): 1,922 s on 16 vCPUs (Intel Xeon).", "r²SCAN+rVV10 relaxation of a molecule in the DFT code, with the learned potential OrbMol-v2 choosing the steps, 2 runs (10 atoms): 28 to 42 s each on 16 vCPUs (AMD EPYC).", "a run of the DFT code that needed more memory (10 atoms): 49 s on 8 vCPUs (AMD EPYC).", "ωB97M-V single point of a molecule in the DFT code, with a search for lower electronic states (10 atoms): 19 s on one H200."]}